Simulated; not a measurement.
{"formula": "Pd13Te3", "space_group": "Fd-3m", "property": "phonon spectrum", "method": {"name": "harmonic phonons by finite displacements in r²SCAN", "program": "The DFT code for the forces and phonopy 4.13 for the interpolation, with our own scripts for the force constants and sums", "known_error": "In our tests on crystals that r²SCAN makes metals without moments, the entropy at 298 K was typically 2% from the measured one and at worst 13% too low (13 crystals), the highest optical frequency at Γ, without any longitudinal shift, typically 4% and at worst 14% (14), and the zone's boundary wasn't tested."}, "notes": ["The force constants are from frozen waves at 3 distinct wavevectors, on a superlattice that is at least 18 Å across. The softest waves were calculated again with more k-points.", "The electrons are smeared by 0.15 eV, which weakens any anomaly that comes from the Fermi surface.", "The sums over the modes are given whether or not the crystal survives to each temperature, and leave out anharmonicity, thermal expansion and the electrons' part.", "The k-points can move a metal's low modes far: in our tests a denser mesh raised one by half in one metal, and made a large imaginary one real in another.", "An instability that the Fermi surface causes between the calculated wavevectors could be missed, as could a weak one to a uniform strain.", "The Debye temperature is that of a Debye spectrum with the same mean frequency, and can lie far from the usual one, which rests on the sound waves.", "The dispersion's lines are in the reciprocal axes of the conventional cell, and run from Γ up to the wave that doubles the primitive cell. A point with * is interpolated, which is least sure for the lowest branches, and can make a real mode imaginary. Only the lowest and the highest modes are listed, and … stands for the rest.", "The values leave out spin–orbit coupling."], "structure": {"origin_choice": 2, "cell": {"a": 12.788}, "sites": [["Pd", "8a", 0.125, 0.125, 0.125], ["Pd", "16d", 0.5, 0.5, 0.5], ["Pd", "32e", 0.2605, 0.2605, 0.2605], ["Pd", "48f", 0.3623, 0.125, 0.125], ["Te", "8b", 0.375, 0.375, 0.375], ["Te", "16c", 0, 0, 0]], "relaxed_in": "r²SCAN", "starting_structure": "a measured one from the Crystallography Open Database"}, "values": {"has_imaginary_modes": false, "highest_frequency_cm-1": 204, "optical_frequencies_at_gamma_cm-1": [14, 14, 14, 46, 46, 46, 59, 59, 59, 62, 62, 62, 65, 65, 65, 67, 67, 67, 73, 73, 73, 79, 79, 80, 80, 80, 85, 85, 85, 92, 92, 92, 95, 95, 95, 103, 103, 103, 111, 111, 112, 112, 112, 113, 115, 115, 115, 115, 123, 123, 123, 127, 127, 127, 136, 136, 137, 137, 137, 144, 144, 144, 147, 147, 147, 152, 152, 152, 152, 153, 153, 153, 161, 161, 161, 162, 162, 162, 163, 163, 170, 174, 174, 174, 177, 177, 177, 199, 199, 199, 200, 200, 200], "frequencies_at_zone_boundary_cm-1": {"X": [16, 16, 27, 27, 45, 45, 51, 51, 55, 55, 55, 55, 62, 62, 65, 65, 68, 68, 68, 68, 69, 69, 71, 71, 74, 74, 79, 79, 80, 80, 86, 86, 89, 89, 90, 90, 90, 90, 94, 94, 106, 106, 108, 108, 111, 111, 113, 113, 117, 117, 120, 120, 122, 122, 124, 124, 125, 125, 131, 131, 134, 134, 137, 137, 141, 141, 149, 149, 155, 155, 157, 157, 159, 159, 163, 163, 164, 164, 165, 165, 167, 167, 167, 167, 167, 167, 171, 171, 171, 171, 193, 193, 200, 200, 202, 202], "L": [24, 30, 30, 33, 33, 40, 40, 48, 50, 50, 54, 56, 60, 60, 63, 63, 64, 64, 66, 66, 69, 69, 69, 69, 76, 83, 86, 86, 86, 86, 88, 91, 91, 91, 94, 96, 98, 99, 99, 99, 99, 103, 103, 104, 104, 106, 106, 108, 108, 111, 120, 120, 123, 127, 128, 128, 128, 136, 136, 137, 137, 137, 138, 141, 142, 142, 143, 148, 148, 150, 150, 152, 160, 160, 162, 164, 164, 164, 165, 165, 166, 166, 168, 168, 171, 171, 171, 171, 172, 173, 196, 196, 196, 201, 201, 203]}, "dispersion_cm-1": {"(ζ, 0, 0)": {"ζ = 0": [0, 0, 0, 14, 14, 14, 46, 46, 46, 59, 59, 59, 62, 62, 62, 65, 65, 65, 67, 67, 67, 73, 73, 73, 79, 79, 80, 80, 80, 85, 85, 85, 92, 92, 92, 95, 95, 95, 103, 103, 103, "…", 170, 174, 174, 174, 177, 177, 177, 199, 199, 199, 200, 200, 200], "ζ = 1/2*": [29, 29, 30, 30, 35, 37, 37, 42, 46, 47, 52, 52, 53, 57, 62, 63, 63, 66, 66, 72, 72, 72, "…", 174, 195, 195, 199, 200, 202, 202], "ζ = 1": [16, 16, 27, 27, 45, 45, 51, 51, 55, 55, 55, 55, 62, 62, 65, 65, 67, 67, 68, 68, 69, 69, 71, 71, 74, 74, 79, 79, 80, 80, "…", 171, 171, 171, 171, 193, 193, 200, 200, 202, 202]}, "(ζ, ζ, 0)": {"ζ = 0": [0, 0, 0, 14, 14, 14, 46, 46, 46, 59, 59, 59, 62, 62, 62, 65, 65, 65, 67, 67, 67, 73, 73, 73, 79, 79, 80, 80, 80, 85, 85, 85, 92, 92, 92, 95, 95, 95, 103, 103, 103, "…", 170, 174, 174, 174, 177, 177, 177, 199, 199, 199, 200, 200, 200], "ζ = 1/2*": [10, 27, 35, 38, 40, 41, 42, 43, 46, 50, 53, 54, 59, 59, 60, "…", 196, 196, 201, 201, 203], "ζ = 1": [16, 16, 27, 27, 45, 45, 51, 51, 55, 55, 55, 55, 62, 62, 65, 65, 67, 67, 68, 68, 69, 69, 71, 71, 74, 74, 79, 79, 80, 80, "…", 171, 171, 171, 171, 193, 193, 200, 200, 202, 202]}, "(ζ, ζ, ζ)": {"ζ = 0": [0, 0, 0, 14, 14, 14, 46, 46, 46, 59, 59, 59, 62, 62, 62, 65, 65, 65, 67, 67, 67, 73, 73, 73, 79, 79, 80, 80, 80, 85, 85, 85, 92, 92, 92, 95, 95, 95, 103, 103, 103, "…", 170, 174, 174, 174, 177, 177, 177, 199, 199, 199, 200, 200, 200], "ζ = 1/4*": [16, 16, 19, 33, 33, 42, 42, 42, 50, 50, 50, 54, 56, 56, 62, 62, 62, 66, 67, 67, 72, 75, 75, 77, "…", 176, 197, 197, 197, 201, 201, 202], "ζ = 1/2": [24, 30, 30, 33, 33, 40, 40, 48, 50, 50, 54, 56, 60, 60, 63, 63, 64, 64, 66, 66, 69, 69, 69, 69, 76, "…", 173, 196, 196, 196, 201, 201, 203]}}, "density_of_states": {"bin_width_cm-1": 20, "percent_of_modes": [1, 5, 9, 13, 14, 13, 11, 12, 16, 3, 3]}, "mean_frequency_cm-1": 114, "mean_frequency_by_element_cm-1": {"Pd": 113, "Te": 118}, "debye_temperature_of_the_mean_frequency_K": 219, "widest_gap_cm-1": 16, "branch_groups": [{"branches": 90, "range_cm-1": [0, 177], "kinetic_energy_percent": {"Pd": 83, "Te": 17}}, {"branches": 6, "range_cm-1": [193, 204], "kinetic_energy_percent": {"Pd": 58, "Te": 42}}], "zero_point_energy_meV_per_atom": 21.3, "vibrational_free_energy_meV_per_atom": {"50 K": 20, "100 K": 13, "200 K": -14, "298 K": -53, "600 K": -217, "1000 K": -494}, "vibrational_entropy_J_per_K_mol_atoms": {"50 K": 7.1, "100 K": 18.2, "200 K": 33.3, "298 K": 42.8, "600 K": 60.0, "1000 K": 72.7}, "isochoric_heat_capacity_J_per_K_mol_atoms": {"50 K": 11.7, "100 K": 19.6, "200 K": 23.4, "298 K": 24.2, "600 K": 24.8, "1000 K": 24.9}, "isochoric_specific_heat_at_298_K_J_per_g_K": 0.219, "mean_on_site_force_constant_N_per_m": {"Pd": 93, "Te": 127}, "rms_displacement_along_one_axis_at_298_K_Å": {"Pd": 0.114, "Te": 0.114}, "rms_displacement_along_one_axis_at_0_K_Å": {"Pd": 0.042, "Te": 0.04}}, "ground_state": {"method": "r²SCAN", "program": "dft", "energy_above_hull_meV_per_atom": 9, "magnetic_order": "none"}, "notes_on_the_results": {"notes": ["The zone's boundary is listed only where a wave doubles the cell. The softest mode there has 69% of its kinetic energy on Pd and 31% on Te, and moves the atoms mostly across the wavevector. Pd moves furthest."]}, "run_times": {"this_property": ["r²SCAN single point, 9 runs: from 25 s (32 atoms, 6×6×6 k-mesh) to 9.0 min (64 atoms, 108 k-points) on 16 vCPUs (AMD EPYC), summing to 65 min.", "r²SCAN single point, 29 runs: from 40 s (32 atoms, 8×8×8 k-mesh) to 13 min (64 atoms, 256 k-points) on 16 vCPUs, summing to 3.2 h.", "phonopy, phonon spectrum and thermal properties from given force constants (32 atoms): 3 s on 4 vCPUs (AMD EPYC).", "phonopy, phonon density of states from given force constants (32 atoms): 2 s on 4 vCPUs (AMD EPYC).", "phonopy, phonon dispersion from given force constants (32 atoms): 2 s on 4 vCPUs (AMD EPYC).", "Together these used 69 vCPU-hours."]}}